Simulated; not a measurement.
{"formula": "SrHfO3", "space_group": "R-3c", "property": "Bader charges", "method": {"name": "r²SCAN, with Bader's analysis of the density", "program": "our DFT code", "known_error": "In our tests on over 100 crystals, our DFT code's and VASP's mean charges of an element differed by 0.01 e in the median, and by about 0.3 e at most, in perchlorates, where our DFT code's match a calculation with all the electrons."}, "notes": ["A Bader charge is not an oxidation state: in a salt it's usually smaller, and in an alloy it also counts how the atoms share the space.", "Our own script averages the atoms' charges, and gives any maximum of the density on a bond between two like atoms of a non-metal or metalloid to those atoms.", "The values leave out spin–orbit coupling.", "The remaining notes are on the crystal's structure and ground state.", "The gap in r²SCAN is typically 20 to 30% too narrow, by our tests."], "structure": {"cell": {"a": 5.8, "c": 14.106}, "sites": [["Sr", "6a", 0, 0, 0.25], ["Hf", "6b", 0, 0, 0], ["O", "18e", 0.4371, 0, 0.25]], "relaxed_in": "r²SCAN", "starting_structure": "a calculated one from the Open Quantum Materials Database"}, "values": {"mean_charges_e": {"Sr": 1.62, "Hf": 2.69, "O": -1.44}, "mean_basin_volumes_Å3": {"Sr": 16.5, "Hf": 9.7, "O": 14.1}}, "ground_state": {"method": "r²SCAN", "program": "our DFT code", "energy_above_hull_meV_per_atom": 0, "magnetic_order": "none"}, "run_times": {"this_property": ["Our DFT code, r²SCAN single point with Bader charges (10 atoms, 7×7×7 k-mesh): 11 s on 4 vCPUs (AMD EPYC)."]}}